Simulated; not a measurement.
{"formula": "CaIn2", "space_group": "P6_3/mmc", "property": "surface energy and work function", "of": {"face": "(0 0 0 1)", "termination": "half a plane of Ca, with In at 1.56 Å beneath it as cut"}, "method": {"name": "r²SCAN on a slab", "program": "dft", "known_error": "In our r²SCAN tests, work functions were 0.2 eV too low on average and up to 0.7 (37 faces of 16 crystals), and five elements' mean surface energies within 21% of measurement; compounds' are untested."}, "notes": ["The surface stress is rough: in our test on one face of a metal, it went from 0.8 to 1.9 N/m with the mesh and the thickness.", "The cut leaves half of one plane on each side, and a face that ends in a whole plane can have very different values.", "The cut breaks 28.9 Ca–In (3.23 to 3.67 Å), 4.8 Ca–Ca (3.90 Å) and 4.8 In–In (3.12 Å) bonds per nm², for the two new faces together.", "The slab is bare and stoichiometric. A learned potential (PET-OMat) chose its cut and starting positions, from which r²SCAN relaxed it. A reconstruction may have been missed, and no other thickness was tried."], "caution": "The crystal's structure or ground state is in some doubt; see the notes after the results.", "values": {"surface_energy_J_per_m2": 0.9, "work_function_eV": 2.67, "tensile_surface_stress_averaged_over_directions_N_per_m": 0.1, "outer_atoms_move_out_from_slab_middle_A": {"Ca": -0.27}}, "structure": {"cell": {"a": 4.899, "c": 7.804}, "sites": [["Ca", "2b", 0, 0, 0.25], ["In", "4f", "1/3", "2/3", 0.0498]], "relaxed_in": "r²SCAN", "starting_structure": "a calculated one from the Materials Project", "slab": {"atoms": 24, "thickness_A": 15.6, "surface_cell": {"a": 4.9, "b": 8.48, "gamma": 90.0}}}, "ground_state": {"method": "r²SCAN", "program": "dft", "energy_above_hull_meV_per_atom": 0, "magnetic_order": "none"}, "notes_on_the_results": {"notes": ["Another cut of this face gives 0.8 J/m², as the mean of its two sides.", "The remaining notes are on the crystal's structure and ground state.", "Learned potentials relaxed some other structures of this formula and put them higher, and DFT didn't calculate them, so one may still be lower."]}, "run_times": {"this_property": ["The learned potential PET-OMat, first guess at the structure, which DFT may not use (6 atoms): 8 s on 4 vCPUs (AMD EPYC).", "The learned potential PET-OMat, screening and relaxations of candidate slabs, 3 runs (at most 112 atoms): from 26 s (1 face) to 2.5 min (12 faces) on 16 vCPUs (AMD EPYC), summing to 3.8 min.", "r²SCAN relaxation in a fixed cell, 5 runs (cell with vacuum): from 14 s (12 atoms, 64 k-points, 5 steps) to 65 s (30 atoms, 32 k-points, 5 steps) on 16 vCPUs (AMD EPYC), summing to 3.5 min.", "r²SCAN single point, 5 runs: from 20 s (12 atoms, 756 k-points) to 61 s (24 atoms, 84 k-points, cell with vacuum) on 16 vCPUs (AMD EPYC), summing to 3.1 min.", "r²SCAN single point, 4 runs: from 15 s (6 atoms, 1,296 k-points) to 71 s (6 atoms, 1,380 k-points) on 4 vCPUs (AMD EPYC), summing to 3.0 min.", "Together these used 3.0 vCPU-hours.", "These runs were for 5 cuts of its faces together."]}}